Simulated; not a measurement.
{"formula": "K3VO3Se", "space_group": "R3c", "property": "relaxed structure and formation energy", "method": {"name": "r²SCAN", "program": "dft", "known_error": "On oxides and halides in our tests, it missed measured formation enthalpies by 0.07 eV per atom and volumes by 1% on average. Its competing phases and elements may have used any of our builds. Put on one zero, their energies agreed within 0.13 meV per atom in nine of ten, but about one magnetic run in fifty ended in another state."}, "notes": ["A learned potential took the relaxation's first steps, and DFT finished it. No distortion of lower symmetry was looked for, except any that an order of spins or orbitals brings, so the crystal may be unstable against one.", "The hull is built from a list of measured and predicted phases of these elements, in the same method. Most of those were relaxed by a learned potential and then loosely by DFT, which in a few left the potential's cell as it was.", "In our tests the cohesive energies of 22 transition metals missed by 0.4 eV per atom on average, and a compound carries its elements' errors in proportion.", "The formation energy is relative to bcc K, bcc V, O₂ molecules and trigonal Se.", "In a chromate or an alkali metal's vanadate, the gap in r²SCAN can be too wide, as four were by 15 to 23% in our tests."], "structure": {"cell": {"a": 9.579, "c": 13.459}, "sites": [["K", "18b", 0.0031, 0.3169, 0], ["V", "6a", 0, 0, 0.2873], ["O", "18b", 0.0059, 0.1708, 0.8252], ["Se", "6a", 0, 0, 0.1096]], "relaxed_in": "r²SCAN", "before_relaxation": {"source": "a calculated one, made by putting other elements into a structure from the Materials Project or the Crystallography Open Database and relaxing it with the learned potential PET-OMat", "space_group": "R3c", "cell": {"a": 9.711, "c": 13.806}, "sites": [["K", "18b", 0.0014, 0.3146, 0], ["V", "6a", 0, 0, 0.287], ["O", "18b", 0.0049, 0.1718, 0.8247], ["Se", "6a", 0, 0, 0.1121]]}}, "values": {"formation_energy_eV_per_atom": -2.147, "energy_above_hull_meV_per_atom": 0, "cohesive_energy_eV_per_atom": 4.43, "band_gap_eV": 3.35, "gap_is_direct": true, "least_direct_gap_eV": 3.35, "density_g_per_cm3": 2.75, "volume_Å3_per_atom": 22.28, "magnetic_order": "none", "dimensions_of_bonding": 3, "is_polar": true, "nearest_neighbours_Å": {"V–O": 1.69, "V–Se": 2.39, "K–O": 2.73}, "neighbours": {"K": "4 O at 2.73 to 2.86 Å, 1 V at 3.32 Å and 2 Se at 3.36 and 3.39 Å", "V": "3 O at 1.69 Å and 1 Se at 2.39 Å [VO₃Se tetrahedron]", "O": "1 V at 1.69 Å and 4 K at 2.73 to 2.86 Å", "Se": "1 V at 2.39 Å and 6 K (3 at 3.36 and 3 at 3.39 Å)"}, "shortest_distances_of_other_pairs_Å": {"K–K": 3.77}, "lowest_mixture_of_other_formulas": [{"formula": "K4V2O7", "space_group": "C2/m", "share_of_atoms": 0.696, "formation_energy_eV_per_atom": -2.468, "structure_is_from": "the Materials Project"}, {"formula": "K2Se", "space_group": "Fm-3m", "share_of_atoms": 0.161, "formation_energy_eV_per_atom": -1.299, "structure_is_from": "the Materials Project"}, {"formula": "K3VSe4", "space_group": "Pnma", "share_of_atoms": 0.143, "formation_energy_eV_per_atom": -1.268, "structure_is_from": "Alexandria"}], "energy_above_that_mixture_meV_per_atom": -38}, "notes_on_the_results": {"notes": ["Another structure of this formula, one from OQMD in space group P2_1/m, lies 1 meV per atom above the crystal, which counts as a tie, and has nearly the same volume.", "No moments survive from a start with parallel spins.", "The band gap is direct, at Γ. The valence bands are as high at the zone-boundary point k = (0, 0.5, 1), to within 0.01 eV. Here k is in the reciprocal axes of the conventional cell."]}, "run_times": {"relaxation_and_ground_state": ["The learned potential PET-OMat, first guess at the structure, which DFT may not use (16 atoms): 10 s on 4 vCPUs (AMD EPYC).", "r²SCAN single point, 2 runs (16 atoms): 28 s (32 k-points, spin-polarised) and 30 s (112 k-points) on 4 vCPUs (Intel Xeon).", "r²SCAN relaxation (16 atoms, 32 k-points, 6 steps): 23 s on 4 vCPUs (Intel Xeon).", "r²SCAN single point with band energies (16 atoms, 32 k-points, bands at 42 k-points): 15 s on 16 vCPUs (Intel Xeon).", "r²SCAN single point with band energies (16 atoms, 32 k-points, bands at 16 k-points): 28 s on 4 vCPUs (Intel Xeon).", "Together these used 12 vCPU-minutes."]}}